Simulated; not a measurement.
{"molecule": "C2F5Br", "what": "The cross section and rate for the ionisation of bromopentafluoroethane by electrons, with its polarisability, in the gas", "formula": "C2BrF5", "smiles": "FC(F)(F)C(F)(F)Br", "about": "Each species is calculated as one molecule in vacuum, in its lowest form found. Molecules are chosen to fill series, and some have never been made.", "series": ["The ions of the pentafluoroethyl compounds C2F5X, in the gas"], "method": {"structure": "The lowest form found of the neutral, a singlet, from starts that the learned potential OrbMol-v2 proposed. It was relaxed in ωB97X-D3(BJ), in PySCF.", "cross_section": "The binary-encounter-Bethe (BEB) model of Kim and Rudd (Phys. Rev. A 50, 3954), a formula with no fitted constant, on the binding and kinetic energies of Hartree–Fock orbitals from PySCF 2.15.1. Those are in def2-TZVP. The level with the largest share (94%) of the orbital that ωB97X-D3(BJ)'s ion lacks is moved to ωB97M-V's vertical ionisation energy, as is any that lies above that, and the others keep Hartree–Fock's energies, which are often too deep. The rates depend strongly on those levels, so they're rougher than the peak. It's the total over all the ions that a collision gives, but leaves out excitation followed by autoionisation. Orbitals of like energies are listed together. Atoms beyond Ne have that basis uncontracted, and SBKJC core potentials, after Huo and Kim (Chem. Phys. Lett. 319, 576). Ionisation from those cores is left out.", "on_G₀W₀'s_levels": "The same sum, on ωB97X-D3(BJ)'s orbitals in that basis, with their binding energies from PySCF's G₀W₀ (density-fitted, by analytic continuation), and with no level moved. Each estimates a band of the photoelectron spectrum, without spin–orbit coupling, though beyond about 20 eV a real band often breaks up into satellites. Levels that DFT puts deeper than 40 eV only keep DFT's energies, and are marked so. A level's make-up is Löwdin's, in the free atoms' orbitals.", "dipole_and_polarisability": "ωB97M-V without its VV10 term, in PySCF, with all electrons in x2c-TZVPPall and diffuse functions. The polarisability is the electronic part alone, from the dipole in small static fields."}, "checks_against_measurements": ["On 13 measured peak cross sections of main-group molecules (etchants, CO2 and halides of Si, Ga, Ge and Sn), BEB on Hartree–Fock's levels is off by a mean of 1.54 Å² (20.6%), and it misses the limits that were set beforehand (20% in values, 50% in their differences, and 85% of those with the right sign). Its mean signed error is -9.8%, and its largest is 3.71 Å². Its differences between related molecules are 38% off, and 10 of the 11 that are clearly not zero have the right sign. On those 13, BEB on G₀W₀'s levels is off by 22.7%, and misses the limits too. On 7 more (alcohols, oxides of nitrogen and C2H2), which are too few to judge, the two are off by 12.5% and 20.6%, or 16.1% and 19.5% with a rough value for SiMe4.", "The rates, and the cross sections away from the peak, aren't checked.", "On 240 measured photoelectron bands up to 20 eV, of 50 small closed-shell molecules with no metal (matched in order), G₀W₀ is off by a mean of 0.24 eV (1.6%) and at most 1.0 eV, which passes the limit of 3% that was set beforehand. On 58 measured first bands of closed shells, many with heavy atoms, G₀W₀ is off by a mean of 0.15 eV (1.3%) and at most 0.5 eV, which passes the limit of 3% that was set beforehand. Radicals' aren't checked.", "On 16 measured polarisabilities (of hydrides, halides, three metallocenes and OsO4), ωB97M-V is off by a mean of 0.31 Å³ (3.6%), which passes the limit of 6% that was set beforehand, as do its trends. Its mean signed error is -2.2%, and its largest is 0.93 Å³. Its differences between related molecules are 11% off, and 23 of the 23 that are clearly not zero have the right sign."], "doubts": ["Some of these results are doubtful; see the notes after them."], "vertical_ionisation_energy_eV": {"ωB97M-V": 11.68, "PBE0-D3(BJ)": 11.65, "r²SCAN-D4": 11.53, "B2GP-PLYP-D3(BJ)": 11.74, "CCSD(T)": 11.81}, "Hartree–Fock_orbitals_[binding_eV,kinetic_eV,electrons]": [[12.5, 21.2, 4, "moved to the ionisation energy"], [14.7, 53.3, 2], [17.3, 73.2, 2], [18.6, 94.5, 4], [19.0, 91.0, 4], [19.9, 86.7, 4], [20.3, 85.0, 4], [21.6, 68.2, 2], [22.3, 78.4, 2], [23.5, 74.8, 4], [24.0, 67.3, 2], [25.8, 75.4, 2], [28.5, 51.2, 2], [31.0, 37.0, 2], [45.4, 105.1, 6], [47.0, 95.7, 2], [48.1, 90.0, 2], [313.8, 436.4, 4], [717.6, 1013.4, 10]], "BEB_cross_section_Å²": {"12 eV": 0.0688, "15 eV": 0.759, "20 eV": 2.0, "30 eV": 5.03, "50 eV": 8.54, "70 eV": 9.96, "100 eV": 10.5, "200 eV": 9.42, "500 eV": 6.13, "1000 eV": 3.88}, "its_peak": {"eV": 104, "Å²": 10.5}, "BEB_rate_coefficient_for_Maxwellian_electrons_m³_per_s": {"kT = 2 eV": {"value": 1e-16, "with_the_methods'_highest_and_lowest_ionisation_energies": [9.3e-17, 1.1e-16]}, "kT = 3 eV": {"value": 1e-15, "with_the_methods'_highest_and_lowest_ionisation_energies": [9.5e-16, 1.1e-15]}, "kT = 5 eV": {"value": 7.9e-15, "with_the_methods'_highest_and_lowest_ionisation_energies": [7.6e-15, 8.2e-15]}, "kT = 10 eV": {"value": 5e-14, "with_the_methods'_highest_and_lowest_ionisation_energies": [5e-14, 5.1e-14]}}, "on_G₀W₀'s_levels": {"G₀W₀_levels_[binding_eV,kinetic_eV,electrons,make-up]": [[11.9, 23.2, 4, "94% Br 4p"], [13.6, 65.8, 2, "50% F 2p, 26% Br 4p"], [15.6, 75.1, 2, "70% F 2p"], [16.1, 96.3, 4, "100% F 2p"], [16.6, 90.8, 4, "97% F 2p"], [17.1, 87.8, 2, "99% F 2p"], [17.7, 85.1, 6, "97% F 2p"], [19.2, 60.9, 2, "61% F 2p"], [20.2, 80.8, 2, "78% F 2p"], [21.3, 75.9, 4, "71% F 2p"], [21.5, 66.2, 2, "61% F 2p, 31% C 2p"], [23.2, 80.7, 2, "61% F 2p"], [25.2, 58.3, 2, "25% F 2p, 22% C 2p"], [27.1, 29.9, 2, "54% Br 4s"], [39.1, 105.4, 6, "81% F 2s"], [40.6, 88.0, 2, "67% F 2s, 24% C 2s", "DFT's"], [40.9, 94.5, 2, "71% F 2s"], [287.1, 435.9, 4, "100% C 1s", "DFT's"], [675.6, 1012.8, 10, "100% F 1s", "DFT's"]], "BEB_cross_section_Å²": {"12 eV": 0.017, "15 eV": 0.695, "20 eV": 2.38, "30 eV": 6.06, "50 eV": 10.0, "70 eV": 11.6, "100 eV": 12.1, "200 eV": 10.7, "500 eV": 6.94, "1000 eV": 4.38}, "its_peak": {"eV": 102, "Å²": 12.1}, "BEB_rate_coefficient_for_Maxwellian_electrons_m³_per_s": {"kT = 2 eV": 9.5e-17, "kT = 3 eV": 1e-15, "kT = 5 eV": 8.9e-15, "kT = 10 eV": 5.9e-14}, "agreement": "Its first level, at 11.91 eV, is within 1% of ωB97M-V's vertical ionisation energy without its spin–orbit shift. Its peak is 15% above that on Hartree–Fock's levels, and its rate at kT = 3 eV is 4% above theirs."}, "in_ωB97M-V": {"dipole_moment_D": 0.73, "mean_polarisability_Å³": 7.71}, "atoms_in_ωB97X-D3(BJ)_Å": "F 0.000 0.000 0.000; C 0.505 -0.721 -1.002; F 0.104 -1.982 -0.868; F 0.047 -0.235 -2.153; C 2.056 -0.636 -0.957; F 2.473 -1.102 0.225; F 2.414 0.649 -1.058; Br 2.852 -1.651 -2.379", "notes_on_the_results": {"doubts": ["In r²SCAN-D4, C2F5Br⁺ at the neutral's structure slid away from the electronic state that it started in."]}, "run_times": ["ωB97X-D3(BJ) relaxations of a neutral species, with its vibrations, and its single points in four functionals and with spin–orbit coupling, and its ions at that structure, its Hartree–Fock orbitals and its dipole in small fields, in PySCF (8 atoms): 724 s on 8 vCPUs (AMD EPYC).", "ωB97X-D3(BJ) single points of a neutral and its cation, with the neutral's Hartree–Fock orbitals and G0W0 levels, in PySCF (8 atoms): 119 s on 4 vCPUs (AMD EPYC)."]}